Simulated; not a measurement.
{"series": "CH3C(CH3)NCH* → CH3C(CH2)NCH* + H*, on the clean faces of conductors", "what_changes": "the face", "about": "These values are gathered from the members' own records, and the series may have further members that aren't given here. A pair of members is compared in the methods that have both. The methods disagree on it if two put it in opposite orders, each by more than any stated margin, and it's otherwise too close to tell if one is within that margin. Signs are counted likewise. A percentage is null where the mean size is within the margin. Agreement between methods doesn't show that they're right.", "quantities": [{"quantity": "the reaction's energy, in eV", "methods_and_checks": ["Plane-wave PAW DFT. rev-vdW-DF2 made the structures and vibrations, from starts that learned potentials proposed, and r²SCAN+rVV10, optB88-vdW and RPBE are single points on those structures. optB88-vdW is close kin to rev-vdW-DF2, so their agreement shows little, and RPBE has no dispersion, so it binds large fragments too weakly. A star marks what is adsorbed. Each fragment is alone in its cell on a clean face, where a film that grows is crowded and rough. Energies are electronic, with no zero-point energy unless they say so. Against 9 binding energies of H, O and small molecules on Ru, Rh and Ir, derived from measurements, the mean absolute error was 0.33 eV (29% of the mean size) in rev-vdW-DF2, 0.49 (43%) in r²SCAN+rVV10, 0.33 (29%) in optB88-vdW and 0.29 (25%) in RPBE. In rev-vdW-DF2, all of them were too strong. RPBE's error is mostly that of NH₃ and two alkanes, which it binds too weakly or not at all. In rev-vdW-DF2, 7 differences between them of over 0.2 eV (0.61 on average) were 25% off, and 100% had the right sign. So rev-vdW-DF2 missed our pass mark (0.2 eV and 25%, with differences under 50% off and 85% right in sign). Trends between faces are barely tested. No measured case had a halogen, a precursor or a large ligand, or was on Mo or a compound."], "members": [{"member": "CoSi₂(111)", "rev-vdW-DF2": 0.33, "r²SCAN+rVV10": 0.15, "optB88-vdW": 0.38, "RPBE": 0.45}, {"member": "NiSi(010)", "rev-vdW-DF2": -0.24, "r²SCAN+rVV10": -0.41, "optB88-vdW": -0.23, "RPBE": -0.21}], "agreement": {"margin": 0.05, "all methods but RPBE": {"on_each_member's_sign": {"agree": 2, "disagree": 0}, "on_each_pair's_order": {"agree": 1, "disagree": 0}}, "all methods": {"on_each_member's_sign": {"agree": 2, "disagree": 0}, "on_each_pair's_order": {"agree": 1, "disagree": 0}}, "r²SCAN+rVV10 against rev-vdW-DF2": {"on_each_member's_sign": {"agree": 2, "disagree": 0}, "on_each_pair's_order": {"agree": 1, "disagree": 0}, "mean_difference": -0.175, "mean_absolute_difference_as_percent_of_the_mean_size": 61.4, "mean_absolute_difference_in_changes_between_members_as_percent_of_their_mean_size": 1.8}, "optB88-vdW against rev-vdW-DF2": {"on_each_member's_sign": {"agree": 2, "disagree": 0}, "on_each_pair's_order": {"agree": 1, "disagree": 0}, "mean_difference": 0.03, "mean_absolute_difference_as_percent_of_the_mean_size": 10.5, "mean_absolute_difference_in_changes_between_members_as_percent_of_their_mean_size": 7.0}, "RPBE against rev-vdW-DF2": {"on_each_member's_sign": {"agree": 2, "disagree": 0}, "on_each_pair's_order": {"agree": 1, "disagree": 0}, "mean_difference": 0.075, "mean_absolute_difference_as_percent_of_the_mean_size": 26.3, "mean_absolute_difference_in_changes_between_members_as_percent_of_their_mean_size": 15.8}}}, {"quantity": "the barrier, as the rise from the reactants to the highest of them, the top and the products, in eV", "methods_and_checks": ["Plane-wave PAW DFT. rev-vdW-DF2 made the structures and vibrations, from starts that learned potentials proposed, and r²SCAN+rVV10, optB88-vdW and RPBE are single points on those structures. optB88-vdW is close kin to rev-vdW-DF2, so their agreement shows little, and RPBE has no dispersion, so it binds large fragments too weakly. A star marks what is adsorbed. Each fragment is alone in its cell on a clean face, where a film that grows is crowded and rough. Energies are electronic, with no zero-point energy unless they say so. Against 15 barriers of small molecules on Ru, Rh, Ir and NiAl, derived from measurements (three are those of functionals that match molecular beams, one of them RPBE), the mean absolute error was 0.41 eV (46% of the mean size) in rev-vdW-DF2, 0.50 (55%) in r²SCAN+rVV10, 0.35 (39%) in optB88-vdW and 0.16 (18%) in RPBE. On average rev-vdW-DF2 put the 7 from the gas 0.56 eV (77%) too low, the 5 splittings on the surface 0.29 eV (31%) too low and the 3 recombinations 0.28 eV (22%) too high. In rev-vdW-DF2, 29 differences between them of over 0.2 eV (0.87 on average) were 58% off, and 86% had the right sign. So rev-vdW-DF2 missed our pass mark (0.2 eV and 25%, with differences under 50% off and 85% right in sign). RPBE met it. Trends between faces are barely tested. No measured case had a halogen, a precursor or a large ligand, or was on Mo or a silicide."], "members": [{"member": "CoSi₂(111)", "rev-vdW-DF2": 0.99, "r²SCAN+rVV10": 1.04, "optB88-vdW": 1.05, "RPBE": 1.21}, {"member": "NiSi(010)", "rev-vdW-DF2": 0.86, "r²SCAN+rVV10": 0.91, "optB88-vdW": 0.86, "RPBE": 0.7}], "agreement": {"margin": 0.05, "all methods but RPBE": {"on_each_member's_sign": {"agree": 2, "disagree": 0}, "on_each_pair's_order": {"agree": 1, "disagree": 0}}, "all methods": {"on_each_member's_sign": {"agree": 2, "disagree": 0}, "on_each_pair's_order": {"agree": 1, "disagree": 0}}, "r²SCAN+rVV10 against rev-vdW-DF2": {"on_each_member's_sign": {"agree": 2, "disagree": 0}, "on_each_pair's_order": {"agree": 1, "disagree": 0}, "mean_difference": 0.05, "mean_absolute_difference_as_percent_of_the_mean_size": 5.4, "mean_absolute_difference_in_changes_between_members_as_percent_of_their_mean_size": 0.0}, "optB88-vdW against rev-vdW-DF2": {"on_each_member's_sign": {"agree": 2, "disagree": 0}, "on_each_pair's_order": {"agree": 1, "disagree": 0}, "mean_difference": 0.03, "mean_absolute_difference_as_percent_of_the_mean_size": 3.2, "mean_absolute_difference_in_changes_between_members_as_percent_of_their_mean_size": 46.2}, "RPBE against rev-vdW-DF2": {"on_each_member's_sign": {"agree": 2, "disagree": 0}, "on_each_pair's_order": {"agree": 1, "disagree": 0}, "mean_difference": 0.03, "mean_absolute_difference_as_percent_of_the_mean_size": 20.5, "mean_absolute_difference_in_changes_between_members_as_percent_of_their_mean_size": 292.3}}}]}